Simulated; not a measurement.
{"material": "P4/mmm MnPt(101) on P6₃/mmc Ru(0001)", "family": "joints between two conductors", "design": {"substrate": "Ru", "film": "MnPt", "fit": 1}, "method": "One abrupt interface between two stoichiometric slabs in vacuum, at 0 K, with the film strained to the substrate. Indices are on the axes of each space group's standard setting. Each crystal was relaxed beforehand in r²SCAN+rVV10 in VASP. The learned potential PET-MAD ranked its faces and endings, and with D3 chose the arrangement, and but for magnetic metals and some other magnets set the film's thinning and inner displacements and each slab's far face, which DFT holds as they are. r²SCAN+rVV10 in our DFT code (PAW, 480 eV, dipole correction) relaxed up to 6 Å on each side of the interface, and the same atoms of each slab alone, for up to three pairs of endings. The values are those of the pair with the highest work of separation less the cost of its two cuts, which is the potential's less what the bare slabs gain in DFT.", "check_against_measurements": {"summary": "The works were compared with published values for 30 pairs. The 6 pairs of solid elements, whose values rest on estimated surface energies, were 0.27 J/m² off (root mean square), but the 24 of a metal on a carbide, nitride or boride, mostly measured as liquid drops and then raised by 28% (the median by which the solid metals' calculated surface energies exceed their liquids' measured surface tensions), were 1.3 J/m² too high on average, and their differences hardly beat predicting none (1.15 against 1.26 J/m²). The work functions of 41 faces, nearly all of elements, were 0.31 eV off, and 0.11 eV too low on average. Works between other compounds, and the distance, are unchecked. About a fifth of the library was added after this comparison: most of its magnets, ordered alloys and semimetals, every crystal of over 24 atoms, and those with Pr, Nd or a noble gas.", "properties": {"work of separation": {"bar": "missed, with an error in a change of 1.18 J/m², against a bar of 0.45 and 1.44 for predicting no change", "least_change_taken_as_resolved": "1.45 J/m²"}, "contact potential": {"bar": "missed, with an error in a change of 0.41 eV, against a bar of 0.30 and 0.82 for predicting no change", "least_change_taken_as_resolved": "0.45 eV"}}}, "warnings": ["r²SCAN often makes a magnetic metal's moments too large, as it may MnPt's.", "Nothing tests how far the two crystals would react in time, or whether this interface could be grown. Other faces, endings or oxygen contents can give very different values."], "substrate": {"formula": "Ru", "space_group": "P6_3/mmc", "lattice_lengths_A": [2.699, 2.699, 4.267], "face": "(0001)", "cells_in_the_ending": 1, "outer_planes_before_relaxing": "Ru, Ru at 2.1 Å", "bare_work_function_eV": 5.14}, "film": {"formula": "MnPt", "space_group": "P4/mmm", "lattice_lengths_A": [2.826, 2.826, 3.649], "face": "(101)", "cells_in_the_ending": 1, "outer_planes_before_relaxing": "Mn₂Pt₂, Mn₂Pt₂ at 2.2 Å", "on_the_relaxed_bare_face": "each element's outermost atom lies at a depth of 0.0 Å for Mn and 0.1 Å for Pt", "note": "The lattice lengths are the unstrained crystal's, and the bare levels the strained film's.", "bare_work_function_eV": 5.08}, "fit": "1 cell of MnPt(101) on 4 of Ru(0001), with [11-1] along [11-20], in 25.2 Å² and 48 atoms; the film is strained by +1.3% and −4.5% in the plane and +1.7% along its normal", "values": {"work_of_separation_J_per_m2": 4.66, "shortest_distance_across_A": 2.71, "contact_potential_eV": -0.05}, "standard_errors": {}, "definitions": {"work_of_separation_J_per_m2": "The energy to part the interface into two relaxed slabs, with the film still strained.", "shortest_distance_across_A": "The shortest distance between an atom of the substrate and one of the film.", "contact_potential_eV": "The film's work function less the substrate's, on the bare faces that join."}, "search": ["the learned potential PET-MAD, with D3's dispersion, relaxed 32 placings, and has a work of separation of 5.92 J/m² for this one", "Ru ends, before relaxing and in one cell of its face, in Ru, Ru at 2.1 Å", "MnPt ends, before relaxing and in one cell of its face, in Mn₂Pt₂, Mn₂Pt₂ at 2.2 Å", "MnPt's (101) is (111) on the fcc-like axes that are often used for it", "the potential has no spin, and was given V in place of Mn", "in the search, magnetic MnPt kept its bulk's structure throughout"], "other_endings": [], "bonding": "shortest distance across 2.71 Å (Mn–Ru, the film's atom first); contacts within 1.17 times their covalent radii and 0.7 Å of both atoms' shortest: Mn–Ru 23.8 per nm² at 2.71–2.73 Å, Pt–Ru 23.8 per nm² at 2.74–2.77 Å", "magnetism": ["bulk MnPt is antiferromagnetic, with 4.0 µB on Mn, which came lowest from 6 collinear starts in VASP's r²SCAN before it was relaxed, by 72 meV for each magnetic atom; longer and non-collinear orders weren't tried, and the real crystal's may differ", "in our DFT code's spheres, which differ from VASP's, its magnetic atoms nearest the interface have 3.8 µB on Mn, against 4.1 µB on Mn at the bare face; inside the slab they have 4.0 µB on Mn", "MnPt's cells are counted as magnetic ones, and its slab's moments needn't cancel", "with spins started as in the bulk, the joined cell has 0.0 µB, and its parts 0.0"], "moments_of_the_structures_atoms_bohr_magnetons": [0.0, -0.0, 0.0, -0.0, 0.0, 0.0, 0.02, -0.04, 0.05, -0.06, 0.08, -0.14, -0.02, 0.04, -0.05, 0.06, -0.08, 0.14, -0.0, 0.0, -0.0, 0.0, -0.0, -0.0, 4.13, 0.0, -4.13, 0.0, 4.0, 0.0, -4.0, 0.0, 3.96, -0.0, -3.96, 0.0, 3.94, 0.0, -3.94, 0.0, 3.91, -0.0, -3.91, -0.0, 3.84, -0.0, -3.84, 0.0], "structure": {"cell_A": [[5.398, 0.0, 0.0], [-2.699, 4.675, 0.0], [0.0, 0.0, 38.4]], "symbols": "Ru Ru Ru Ru Ru Ru Ru Ru Ru Ru Ru Ru Ru Ru Ru Ru Ru Ru Ru Ru Ru Ru Ru Ru Mn Pt Mn Pt Mn Pt Mn Pt Mn Pt Mn Pt Mn Pt Mn Pt Mn Pt Mn Pt Mn Pt Mn Pt", "substrate_atoms": 24, "positions_from_the_learned_potential_A": [[0.0, 1.56, 7.15], [1.35, 0.78, 9.2], [-0.0, 1.56, 11.36], [1.35, 0.78, 13.48], [-0.0, 1.56, 15.59], [1.37, 0.77, 17.73], [-1.35, 3.89, 7.15], [0.0, 3.12, 9.2], [-1.35, 3.89, 11.36], [-0.0, 3.12, 13.47], [-1.35, 3.89, 15.61], [-0.0, 3.12, 17.7], [2.7, 1.56, 7.15], [4.05, 0.78, 9.2], [2.7, 1.56, 11.36], [4.05, 0.78, 13.47], [2.7, 1.55, 15.61], [4.04, 0.78, 17.7], [1.35, 3.89, 7.15], [2.7, 3.12, 9.2], [1.35, 3.89, 11.36], [2.7, 3.11, 13.48], [1.35, 3.89, 15.59], [2.72, 3.1, 17.74], [3.27, 1.23, 31.25], [0.57, 1.23, 31.25], [-0.78, 3.56, 31.25], [1.92, 3.56, 31.25], [0.74, 2.69, 28.98], [3.44, 2.69, 28.98], [4.79, 0.35, 28.98], [2.09, 0.35, 28.98], [-1.79, 4.15, 26.7], [0.91, 4.15, 26.7], [2.26, 1.81, 26.7], [-0.44, 1.81, 26.7], [3.78, 0.94, 24.43], [1.08, 0.94, 24.43], [-0.27, 3.27, 24.43], [2.43, 3.27, 24.43], [1.24, 2.4, 22.16], [3.94, 2.4, 22.16], [5.29, 0.06, 22.16], [2.59, 0.06, 22.16], [-1.29, 3.86, 19.88], [1.41, 3.86, 19.88], [2.76, 1.52, 19.88], [0.06, 1.52, 19.88]], "relaxed_positions_A": [[0.0, 1.56, 7.15], [1.35, 0.78, 9.2], [-0.0, 1.56, 11.36], [1.35, 0.78, 13.49], [0.01, 1.55, 15.6], [1.34, 0.78, 17.69], [-1.35, 3.89, 7.15], [0.0, 3.12, 9.2], [-1.35, 3.89, 11.36], [-0.01, 3.12, 13.49], [-1.34, 3.89, 15.62], [0.02, 3.1, 17.66], [2.7, 1.56, 7.15], [4.05, 0.78, 9.2], [2.7, 1.56, 11.36], [4.04, 0.78, 13.49], [2.71, 1.55, 15.62], [4.07, 0.77, 17.66], [1.35, 3.89, 7.15], [2.7, 3.12, 9.2], [1.35, 3.89, 11.36], [2.7, 3.12, 13.49], [1.36, 3.89, 15.6], [2.69, 3.12, 17.69], [3.35, 1.18, 31.22], [0.65, 1.18, 31.22], [-0.7, 3.52, 31.22], [2.0, 3.52, 31.22], [0.82, 2.64, 28.95], [3.52, 2.64, 28.95], [4.87, 0.3, 28.95], [2.17, 0.3, 28.95], [-1.71, 4.1, 26.67], [0.99, 4.1, 26.67], [2.34, 1.77, 26.67], [-0.36, 1.77, 26.67], [3.8, 0.92, 24.42], [1.1, 0.92, 24.43], [-0.25, 3.26, 24.42], [2.45, 3.26, 24.43], [1.22, 2.41, 22.18], [3.92, 2.41, 22.18], [5.27, 0.07, 22.18], [2.57, 0.07, 22.18], [-1.34, 3.89, 19.9], [1.36, 3.89, 19.95], [2.71, 1.55, 19.9], [0.01, 1.55, 19.95]], "largest_force_eV_per_A": 0.066}, "run_times": ["structure search with the learned potential PET-MAD and D3 (48 atoms): 108 s on 16 vCPUs (AMD EPYC).", "r²SCAN+rVV10 relaxation of a slab in our DFT code, 3 runs (24 to 48 atoms): 44 to 190 s each on 16 vCPUs (AMD EPYC, Intel Xeon).", "r²SCAN+rVV10 single point of a slab in our DFT code, 3 runs (24 to 48 atoms): 28 to 297 s each on 16 vCPUs (AMD EPYC, Intel Xeon)."]}